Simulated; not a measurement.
{"formula": "LaCuNb2O7Br", "space_group": "P4/mmm", "property": "magnetic ground state among collinear orders", "method": {"name": "r²SCAN+U (U = 3 eV on Cu)", "program": "dft", "known_error": "It can choose the wrong order, or give one to a crystal that really has none, and on three antiferromagnets of divalent Cu in our tests, r²SCAN with a U made the strongest coupling 1.3 to 1.9 times the measured one. Its competing phases and elements may have used one too. Put on one zero, their energies agreed within 0.13 meV per atom in nine of ten, but about one magnetic run in fifty ended in another state."}, "notes": ["The moments are spins alone, and a site's is that within a sphere whose radius is about 0.4 of its atom's shortest bond.", "A label such as O2 counts that element's sites, in the structure's order.", "A real form can lie above another if it is made at high pressure or temperature. DFT can also misrank two forms, as r²SCAN puts rutile above anatase, and hcp Co above bcc.", "In our tests on ten oxides and oxychlorides of divalent Cu, the gap in r²SCAN with a U missed measured ones by 0.4 eV on average, and was from 1.0 too narrow to 0.4 too wide."], "caution": "Some of these results are doubtful; see the notes after them.", "values": {"magnetic_order": "antiferromagnetic", "kind_of_order_is_decided_in_this_method": true, "net_moment_μB_per_formula_unit": 0.0, "site_moments_μB": {"Cu": [0.63, -0.63], "O2": [0.05, -0.05]}, "list_of_orders": [{"order": "the ground state's order (spins opposed in half of the Cu–Cu pairs at 3.89 Å, all at 5.51 Å and all at 11.75 Å)", "energy_meV_per_magnetic_atom": -31}, {"order": "spins opposed in half of the Cu–Cu pairs at 3.89 Å, all at 5.51 Å and none at 11.75 Å", "energy_meV_per_magnetic_atom": -30}, {"order": "spins opposed in none of the Cu–Cu pairs at 3.89 Å, none at 5.51 Å and all at 11.75 Å", "energy_meV_per_magnetic_atom": -0.9}, {"order": "parallel spins", "energy_meV_per_magnetic_atom": 0}]}, "structure": {"cell": {"a": 3.893, "c": 11.735}, "sites": [["La", "1a", 0, 0, 0], ["Cu", "1d", 0.5, 0.5, 0.5], ["Nb", "2h", 0.5, 0.5, 0.1913], ["O", "1c", 0.5, 0.5, 0], ["O", "2h", 0.5, 0.5, 0.3427], ["O", "4i", 0, 0.5, 0.155], ["Br", "1b", 0, 0, 0.5]], "relaxed_in": "r²SCAN+U (U = 3 eV on Cu)", "starting_structure": "a calculated one from the Materials Project"}, "ground_state": {"method": "r²SCAN+U", "program": "dft", "energy_above_hull_meV_per_atom": 38}, "notes_on_the_results": {"notes": ["By their coarse meshes of k-points, the list's energies can be several meV off.", "Another structure of this formula, one from the Materials Project in space group Pbam, lies 9 meV per atom below the crystal.", "Spins are opposed in half of the Cu–Cu pairs at 3.89 Å and in all at 5.51 Å. The spins form alternating (101) layers, 3.7 Å apart. The pairs that Br bridges at over 140° are Cu–Br–Cu at 5.51 Å (180°), all opposed.", "This is the lowest state found from 11 collinear starts. The list's distances and energies, per Cu, are from rougher runs with fewer k-points, on the structure relaxed from parallel spins. With the two compared states relaxed and with the full k-points, this state lies 31 meV per Cu below parallel spins. The list leaves out further states, from +0.8 up. In the list, the states at −0.9 and 0 are metals.", "The electrons with a U may settle in several states, and this is the lowest that a search found in this cell."]}}